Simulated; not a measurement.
{"film": "Rh", "face": "Rh(100)", "precursor": "Rh(EtCp)(cod)", "co_reactants": ["NH3"], "abbreviations": {"EtCpH": "1-ethylcyclopentadiene, C7H10", "EtCp": "ethylcyclopentadienyl, C7H9", "cod": "1,5-cyclooctadiene, C8H12"}, "about": "A calculated cycle of thermal atomic layer deposition (ALD), in growth on one face of the film itself, so it says nothing of nucleation on another material. Its values are calculated, and use a measurement only where they say so. The precursor and the process may never have been tried, and volatility wasn't calculated. * marks an adsorbed species, (g) a gas and (s) a solid. Formulas show which atoms are joined, and no multiple bonds.", "caveat": "In rev-vdW-DF2's tests of this slab with Cl, CO and an adatom, a finer k-mesh than the energies' moved an energy of adsorption by up to 0.01 eV (0.6%), a wider cell (where the site was the same) by 0.007 eV (0.4%), and more held layers by 0.02 eV (1.1%), where the percentages are of those energies' mean size.", "series": ["Thermal ALD on Rh(100) with NH3, in which the metal's precursor changes", "Thermal ALD on Rh(100) from Rh(EtCp)(cod), in which the co-reactant changes", "Thermal ALD from Rh(EtCp)(cod) and NH3, in which the film or its face changes"], "conditions": "Rh(EtCp)(cod) at 10 Pa for 2 s, then NH3 at 100 Pa for 10 s, each followed by 5 s in vacuum.", "method": {"slab": "The slab was cut from the crystal at rev-vdW-DF2's lattice (a = 3.811 Å), and is 7.6 Å thick, with its lowest 60% of atoms held. In rev-vdW-DF2 its surface energy is 14% above that of the lowest face that was tried, (111).", "dft": "Plane-wave PAW DFT in our DFT code. Each adsorbed fragment and each step was calculated alone on a slab about 11 to 14 Å wide. Learned potentials proposed poses and paths, and rev-vdW-DF2 gave the structures and the adsorbates' harmonic vibrations. r²SCAN+rVV10, optB88-vdW and RPBE are single points on those. optB88-vdW is close kin to rev-vdW-DF2, so their agreement shows little. RPBE has no dispersion, and can leave a molecule unbound on those structures, which acts as a false barrier to its landing, so its kinetics means little for bulky precursors.", "network": "The steps were listed by rule: the loss of each ligand, the scissions of small fragments, chosen transfers of H and of ligands, and the ways to volatile products. A step outside that list may be faster. A metal complex or silane that any of our cycles doses is taken only in the pose in which it lands, even where a step makes it on the face. Some have a form that is lower by 0.2 to about 2 eV, so such a step can be far too slow. A larger ligand breaks down only by the one or two routes that a rough search with the learned potential PET-MAD found easiest, and takes H in one order. That choice matters: for one Ru precursor, adding other cycles' carbon fragments cut the growth 7 to 600 times, and the precursor's own deposition thousands of times.", "rates": "Harmonic transition-state theory, on the adsorbates' own modes less a saddle's lowest, with those under 50 cm⁻¹ raised to that, and ideal gases with their full entropy. There's no tunnelling, and equivalent paths count once. Diffusion and a molecule's landing in its adsorbed state are assumed to have no barrier. An atom joins or leaves a solid, with no barrier, as a bare adatom. On a flat face a lone one usually lies well above the solid, so the last ligand may leave more easily at a real step or island. A metal atom can also do so with one of the face's O, as at a kink, and in a further run with one halogen. Either can give etching, which may or may not be real. Where DFT's layers of a compound film's own elements, or of Al or Zn, gather into islands, atoms also pass straight between those and the solids, which can speed etching as well as growth, though a step's values are a lone adatom's. Other atoms first have to leave theirs.", "simulation": "Our own mean-field rate equations, with 15 sites a nm² and nothing fitted to measurements, ran from the clean face for up to 100 cycles. Residues can go on building up for thousands, so even a growth that isn't marked as still changing may later fall, or stop. By-products never return, one with a metal, Si or B but no C or H leaves no faster than its vapour pressure in that functional allows (where it isn't also a reactant, and the calculated solids and 100 Pa of O2 can make it up; RPBE's is often many powers of ten above the others', and can give false etching), and the face keeps its structure. In a cycle, residues stay on top and block the face, and a solid that their chemical potentials favour is only noted. The precursor was also run by itself, on the steps that all its cycles on this face share, and once more with its metal's carbides, nitrides, oxides and phosphides free to grow and one atomic layer of the film within reach. Any carbon of its own can also become graphite, with no barrier, in a third such run, and in no other. In those three its own O, and its N except on a nitride, are crowded as its other fragments are. No other solid has a surface of its own, so the model can miss the growth of an oxide that ends a real window. The cycles ended sooner only where they repeated exactly, or were very slow to integrate. Any others are marked as still changing if their deposit varied by over 5% plus 0.005 atoms a nm² in the last 30, unless they swing. A swing's mean can depend on the time steps. Bare foreign adatoms that are under 1e-20 a site name no solid, unless the face also holds islands of them, or bare carbon chains.", "crowding": "A fragment's binding weakens as in DFT's layers of it, or of one with the same two or more atoms other than H, and steeply beyond the densest, which a small cell can make too sharp for a large ligand. Any other, and NH3, is raised by the layer's spreading pressure times its van der Waals footprint, and if it's volatile by at most its binding. Any attraction in DFT's layers is left out, unless single atoms gather into islands. A gas with a calculated vapour pressure counts as volatile above 1e-4 Pa, a sharp switch that can itself start or stop the growth. Only this cycle's own layers lend their curves, so another cycle on this face may crowd the same fragment differently. A molecule that may lie on top of the layer takes almost no room, so one that evaporates slowly can pile up past a layer. A metal complex's saddle is raised as its reactants are, and any other by the mean of its two sides. There are no hydrogen bonds between unlike species, so NH3 and H2O are hindered too much. In 5678 of our rev-vdW-DF2 calculations of a fragment or a saddle in a layer of another, made after this rule was chosen, the mean rise was 0.52 eV, and 0.80 eV by this rule, whose mean error was 0.50 eV (77% of the rises' mean size). 40% of those layers were of O, CO, Cl or F, and 75% on pure metals. A full layer can jam, since a step's products need their whole size in it, which can give a false lack of growth. Growth can be very sensitive to those sizes: making one residue 7% smaller cut one cycle's a hundredfold, and giving fragments that differ only in H their own sizes, in place of one, moved some onsets by over 200 K, in several functionals alike. The model also assumes that H crowds only H, that bare metal atoms crowd only each other, that a co-reactant's own O, N, halogen, Si, B, Al or Zn species crowd only each other (but for O beside a halide or oxide precursor), and that all the rest crowd each other. In DFT's layers those groups do crowd each other. The assumption stands in for a real layer's defects and for reactions on top of it, so the groups' amounts can add up to more than a real face holds. One further run has a single group. Where a layer was calculated in two cells, and its lone fragment binds more strongly in the wider one than in the narrower, that gain is left out, as is any smaller repulsion."}, "checks_against_measurements": ["This model missed our pass mark against published processes (70% of each outcome right, and temperatures within 50 K, better than guessing their median and 75% in order). So did an earlier version, whose cases guided its changes. It ran at its own doses, on flat faces, and is fitted to no case, but wasn't built blind to any. Growth counted, self-limited or not, at any temperature that the paper tried, unless one foreign solid stayed favoured. The figures are rev-vdW-DF2's. Its new cases are too few for a pass. Of 6 processes that grew the metal, it grew it in 3, but all of those are just old cases with one more dose. In 6 that grew an oxide or a nitride, it grew no metal, but nothing else either. For 7 precursors, its temperatures of decomposition were a mean 219 K from the published ones (42% of the absolute temperature; +162 K with its sign), or 120 K (23%; +40 K) if their carbon can become graphite, against 85 K for guessing their median. Many of the published ones are only upper bounds, and one is disputed. On the old cases, which are no test of the changes, it grew the metal in 19 of the 24 that did (RPBE in 4, and rev-vdW-DF2 in 2 if every adsorbate crowds every other), and wrongly in 3 of the 11 that didn't. It was off by 78 K (16%; +58 K) in 18 lowest reported temperatures of growth, against 47 K for guessing, and by 267 K (50%; +255 K) in 8 of decomposition, or 126 K (24%; +37 K) with graphite, against 86 K. Temperatures outside 50 to 650 °C count as those ends, and without graphite 9 of the 15 precursors didn't decompose below 650 °C. Most of the processes that grew the metal burn the ligands of Ru, Rh or Ir, and none confirms the model's growth from a chloride, or of a silicide or an aluminide.", "The model also missed our pass mark on published processes for Co, Cu, Ni, Pt, W and four nitrides, with no silicide or aluminide among them. They were listed beforehand, but the model was then changed after runs on closely related cycles, and a few weren't calculated. In rev-vdW-DF2 it grew the metal in 13 of 15 that did (7 if every adsorbate crowds every other, and 4 in RPBE), though two of those were only a Cu precursor's own decomposition. The count stayed at 13 until more of nitrogen's steps were added, which made it 14, but that came after these results had been seen, so the gain is no test. It grew the metal in just 2 of 12 more that had been set aside as poorer tests. It grew a conducting nitride in 2 of 10 that did, and only from 450 °C. Of 28 that gave an oxide, another nitride or nothing, it wrongly grew the conductor in 11 (4 with that crowding), and nothing in 14. With O₂ or O₃ as the only co-reactant, all 12 processes of Co, Cu, Ni and W really gave oxides, but it gave the metal in 7. It was off by a mean 122 K (23% of the absolute temperature; +89 K with its sign) in 11 lowest reported temperatures of growth, most of all on the nitrides, against 79 K for guessing their median. In 11 temperatures of decomposition, many only bounds and none on Cu or Ni, it was off by 264 K (51%; +264 K), or 135 K (26%; +84 K) with graphite, against 66 K. Those figures count as 650 °C the 2 that didn't grow below that, and the 7 that didn't decompose (1 with graphite).", "Against the tabulated enthalpies of 26 whole reactions of 12 precursors (halides, carbonyls and RuO₄), for each molecule of precursor, the mean absolute error was 1.57 eV (47% of the mean size) in rev-vdW-DF2, 1.59 (47%) in r²SCAN+rVV10, 1.94 (57%) in optB88-vdW and 1.76 (52%) in RPBE. Every one was too far uphill in every method, so the methods' spread doesn't show this error. VASP repeated three of them in all but RPBE, and was a further 0.05 to 0.36 eV uphill (2% to 13% of the error). In rev-vdW-DF2, 93 differences between them of over 0.3 eV (5.1 on average) were 15% off, and 95% had the right sign. So rev-vdW-DF2 missed our pass mark (0.5 eV and 15%). For 3 that burn two precursors' ligands, the mean absolute error was 5.53 eV (8.9% of the mean size) in rev-vdW-DF2, 4.46 (7.1%) in r²SCAN+rVV10, 5.67 (9.1%) in optB88-vdW and 4.88 (7.8%) in RPBE. So rev-vdW-DF2 missed our pass mark (the same).", "Against 15 barriers of small molecules on Ru, Rh, Ir and NiAl, derived from measurements (three are those of functionals that match molecular beams, one of them RPBE), the mean absolute error was 0.41 eV (46% of the mean size) in rev-vdW-DF2, 0.50 (55%) in r²SCAN+rVV10, 0.35 (39%) in optB88-vdW and 0.16 (18%) in RPBE. On average rev-vdW-DF2 put the 7 from the gas 0.56 eV (77%) too low, the 5 splittings on the surface 0.29 eV (31%) too low and the 3 recombinations 0.28 eV (22%) too high. In rev-vdW-DF2, 29 differences between them of over 0.2 eV (0.87 on average) were 58% off, and 86% had the right sign. So rev-vdW-DF2 missed our pass mark (0.2 eV and 25%, with differences under 50% off and 85% right in sign). RPBE met it. Trends between faces are barely tested. No measured case had a halogen, a precursor or a large ligand, or was on Mo or a silicide.", "Against 9 binding energies of H, O and small molecules on Ru, Rh and Ir, derived from measurements, the mean absolute error was 0.33 eV (29% of the mean size) in rev-vdW-DF2, 0.49 (43%) in r²SCAN+rVV10, 0.33 (29%) in optB88-vdW and 0.29 (25%) in RPBE. In rev-vdW-DF2, all of them were too strong. RPBE's error is mostly that of NH₃ and two alkanes, which it binds too weakly or not at all. In rev-vdW-DF2, 7 differences between them of over 0.2 eV (0.61 on average) were 25% off, and 100% had the right sign. So rev-vdW-DF2 missed our pass mark (0.2 eV and 25%, with differences under 50% off and 85% right in sign). Trends between faces are barely tested. No measured case had a halogen, a precursor or a large ligand, or was on Mo or a compound."], "this_network": {"fragments": 109, "steps": {"with a saddle": 135, "with no saddle on their lowest proposed path": 1, "with an estimated top": 6}, "layers": 13}, "how_steps_are_given": "Each functional's list is the reaction energy and the barrier (electronic, in eV), and log10 of the rate constant per second at 200, 300 and 400 °C. All are for the bare face, and count from reactants that lie apart, so crowding changes them. A rate is the constant times each reactant's coverage, and a landing's is for one site at its dose's pressure. The bonds and the prefactor are rev-vdW-DF2's, and the prefactor goes with the electronic barrier at 300 °C. The lists of fastest steps rank only scissions, chosen transfers and desorption, and not additions or most other reverse steps, which may be faster.", "cycle": {"simulation": "rev-vdW-DF2's at 475 °C", "outcome": "self-limited growth", "its last cycle's balance for each Rh atom, to two figures, without traces but with side reactions, which an endless supply of gas can make huge": "Rh(EtCp)(cod)(g) + 12000 NH3(g) → Rh(s) + 15 HCN(g) + 19000 H2(g) + 6200 N2(g)", "route": "One closed route along that cycle's net flows, for one unit of Rh. Others run beside it, so its net reaction needn't be the balance.", "net": {"reaction": "Rh(EtCp)(cod)(g) + 15 NH3(g) → Rh(s) + 15 HCN(g) + 51/2 H2(g)", "electronic energy, and free energy at 200, 300 and 400 °C with each gas at 1 bar, in eV": {"rev-vdW-DF2": [33.16, 11.31, 7.99, 4.6], "r²SCAN+rVV10": [36.93, 15.08, 11.76, 8.37], "optB88-vdW": [31.47, 9.62, 6.3, 2.92], "RPBE": [30.66, 8.81, 5.49, 2.1]}, "agreement": "The functionals agree on the sign at 300 °C, where they differ by up to 6.27 eV, or 80% of its mean size.", "by_other_methods": {"about": "Enthalpy at 298 K, partly from measurement. The gases and the solid's free atoms are in each method, in Gaussians, with rev-vdW-DF2's vibrations. The atoms condense by their elements' measured enthalpies of sublimation (CRC Handbook, 2000), and a compound forms from its elements in rev-vdW-DF2. It has no spin–orbit coupling, whose lowering of a heavy atom would put deposition further downhill. No rate or simulation uses it. Against the tabulated enthalpies of 12 reductions of gaseous halides and oxides by H₂, the mean absolute error was 0.46 eV (20% of the mean size) in ωB97M-V, 0.55 (23%) in ωB97M(2) and 0.35 (15%) in CCSD(T). So ωB97M-V missed our pass mark (0.5 eV and 15%). On the 26 reactions by which the slabs' methods were checked, the mean absolute error was 0.72 eV (21% of the mean size) in ωB97M-V, 0.85 (25%) in ωB97M(2) and 0.32 (9.4%) in CCSD(T). On the 3 that burn ligands, the mean absolute error was 1.68 eV (2.7% of the mean size) in ωB97M-V, 1.68 (2.7%) in ωB97M(2) and 0.32 (2.1%) in CCSD(T) (on the 1 that gave a value). No scored case had Rh or Ir.", "enthalpy_at_25_°C_eV": {"CCSD(T)": 26.12, "ωB97M-V": 27.8, "ωB97M(2)": 27.19}}}, "doses": [{"dose": "Rh(EtCp)(cod)", "sum": "Rh(EtCp)(cod)(g) → Rh(s) + 21/2 H2(g) + 15 C*", "steps": [{"step": "Rh(EtCp)(cod)(g) → Rh(EtCp)(cod)*", "rev-vdW-DF2": [-1.96, 0.0, 3.7, 3.6, 3.6], "r²SCAN+rVV10": [-2.43, 0.0, 3.7, 3.6, 3.6], "optB88-vdW": [-1.99, 0.0, 3.7, 3.6, 3.6], "RPBE": [0.12, 0.12, -2.2, -2.0, -1.7]}, {"step": "Rh(EtCp)(cod)* → Rh(cyclo[CH2CH2CHCHCH2CHCHCH])(EtCp)* + H*", "note": "Its top is the highest of several saddles.", "rev-vdW-DF2": [-1.99, 0.0, 13.0, 13.1, 13.1], "r²SCAN+rVV10": [-2.34, 0.0, 13.0, 13.1, 13.1], "optB88-vdW": [-1.76, 0.0, 13.0, 13.1, 13.1], "RPBE": [-0.74, 0.31, 10.9, 11.1, 11.3], "bonds_at_the_saddle": "C–H 1.46 Å", "log10_prefactor": 13.1}, {"step": "Rh(cyclo[CH2CH2CHCHCH2CHCHCH])(EtCp)* → Rh(EtCp)* + cyclo[CH2CH2CHCHCH2CHCHCH]*", "note": "Its top is the highest of several saddles.", "rev-vdW-DF2": [-0.46, 0.61, 5.0, 6.2, 7.0], "r²SCAN+rVV10": [-0.43, 0.5, 6.1, 7.1, 7.8], "optB88-vdW": [-0.64, 0.56, 5.5, 6.6, 7.4], "RPBE": [-0.96, 1.07, 0.1, 2.1, 3.6], "bonds_at_the_saddle": "Rh–C 2.53 Å", "log10_prefactor": 11.5}, {"step": "cyclo[CH2CH2CHCHCH2CHCHCH]* → cyclo[CH2CHCHCH2CHCHCHCH]* + H*", "rev-vdW-DF2": [-0.61, 0.24, 10.9, 11.1, 11.3], "r²SCAN+rVV10": [-0.73, 0.2, 11.3, 11.5, 11.7], "optB88-vdW": [-0.52, 0.33, 10.0, 10.4, 10.7], "RPBE": [-0.4, 0.37, 9.5, 10.0, 10.3], "bonds_at_the_saddle": "C–H 1.33 Å", "log10_prefactor": 13.3}, {"step": "cyclo[CH2CHCHCH2CHCHCHCH]* → cyclo[CH2CHCHCHCHCHCHCH]* + H*", "rev-vdW-DF2": [-0.48, 0.59, 7.3, 8.3, 9.0], "r²SCAN+rVV10": [-0.57, 0.58, 7.3, 8.3, 9.0], "optB88-vdW": [-0.46, 0.62, 6.9, 8.0, 8.7], "RPBE": [-0.44, 0.61, 7.1, 8.1, 8.8], "bonds_at_the_saddle": "C–H 1.22 Å", "log10_prefactor": 13.4}, {"step": "cyclo[CH2CHCHCHCHCHCHCH]* → cyclo[CCHCH2CHCHCHCHCH]* + H*", "rev-vdW-DF2": [0.23, 0.68, 7.5, 8.5, 9.2], "r²SCAN+rVV10": [0.16, 0.65, 7.7, 8.7, 9.4], "optB88-vdW": [0.34, 0.79, 6.3, 7.5, 8.4], "RPBE": [0.39, 0.83, 5.8, 7.1, 8.0], "bonds_at_the_saddle": "C–H 1.66 Å", "log10_prefactor": 14.4}, {"step": "Rh(EtCp)* → Rh(cyclo[C(CHCH3)CHCHCHCH])* + H*", "rev-vdW-DF2": [-0.61, 0.84, 5.9, 7.1, 8.0], "r²SCAN+rVV10": [-0.8, 0.86, 5.6, 6.9, 7.8], "optB88-vdW": [-0.47, 0.88, 5.4, 6.7, 7.7], "RPBE": [0.17, 1.08, 3.3, 5.0, 6.2], "bonds_at_the_saddle": "C–H 1.84 Å", "log10_prefactor": 14.4}, {"step": "cyclo[CCHCH2CHCHCHCHCH]* → cyclo[CCCH2CHCHCHCHCH]* + H*", "rev-vdW-DF2": [-0.15, 0.46, 9.4, 10.0, 10.5], "r²SCAN+rVV10": [-0.19, 0.47, 9.3, 10.0, 10.4], "optB88-vdW": [-0.09, 0.53, 8.6, 9.4, 10.0], "RPBE": [-0.04, 0.57, 8.2, 9.1, 9.7], "bonds_at_the_saddle": "C–H 1.56 Å", "log10_prefactor": 14.1}, {"step": "Rh(cyclo[C(CHCH3)CHCHCHCH])* → Rh* + cyclo[C(CHCH3)CHCHCHCH]*", "note": "Its top is the highest of several saddles.", "rev-vdW-DF2": [-0.13, 0.61, 6.6, 7.6, 8.4], "r²SCAN+rVV10": [-0.14, 0.65, 6.2, 7.3, 8.1], "optB88-vdW": [-0.17, 0.61, 6.5, 7.6, 8.4], "RPBE": [-0.12, 0.74, 5.2, 6.5, 7.4], "bonds_at_the_saddle": "Rh–C 2.29 Å", "log10_prefactor": 13.0}, {"step": "cyclo[CCCH2CHCHCHCHCH]* → cyclo[CCCH2CHCCHCHCH]* + H*", "rev-vdW-DF2": [0.03, 0.52, 8.7, 9.5, 10.1], "r²SCAN+rVV10": [-0.04, 0.5, 9.0, 9.7, 10.2], "optB88-vdW": [0.61, 7.8, 8.7, 9.4], "RPBE": [0.61, 7.9, 8.8, 9.4], "bonds_at_the_saddle": "C–H 1.62 Å", "log10_prefactor": 14.1}, {"step": "cyclo[CCCH2CHCCHCHCH]* → cyclo[CCCHCHCCHCHCH]* + H*", "rev-vdW-DF2": [0.09, 1.0, 4.4, 5.9, 7.1], "r²SCAN+rVV10": [-0.01, 0.99, 4.5, 6.1, 7.2], "optB88-vdW": [0.13, 1.1, 3.3, 5.1, 6.3], "RPBE": [0.18, 1.12, 3.1, 4.9, 6.1], "bonds_at_the_saddle": "C–H 1.57 Å", "log10_prefactor": 14.7}, {"step": "cyclo[CCCHCHCCHCHCH]* → CHCHCCCHCHCCH*", "rev-vdW-DF2": [-1.08, 0.87, 5.2, 6.7, 7.8], "r²SCAN+rVV10": [-1.11, 0.93, 4.6, 6.2, 7.3], "optB88-vdW": [-1.09, 0.92, 4.7, 6.2, 7.4], "RPBE": [-1.14, 0.95, 4.3, 6.0, 7.2], "bonds_at_the_saddle": "C–C 1.91 Å", "log10_prefactor": 14.4}, {"step": "cyclo[C(CHCH3)CHCHCHCH]* → cyclo[C(CHCH2)CHCHCHCH]* + H*", "rev-vdW-DF2": [-0.33, 0.39, 9.8, 10.3, 10.7], "r²SCAN+rVV10": [-0.42, 0.36, 10.1, 10.6, 10.9], "optB88-vdW": [-0.26, 0.49, 8.8, 9.5, 9.9], "RPBE": [-0.12, 0.58, 7.8, 8.7, 9.2], "bonds_at_the_saddle": "C–H 1.48 Å", "log10_prefactor": 13.8}, {"step": "cyclo[C(CHCH2)CHCHCHCH]* → cyclo[C(CHCH)CHCHCHCH]* + H*", "rev-vdW-DF2": [0.02, 0.51, 8.8, 9.5, 10.0], "r²SCAN+rVV10": [-0.06, 0.47, 9.1, 9.8, 10.2], "optB88-vdW": [0.1, 0.6, 7.8, 8.7, 9.3], "RPBE": [0.15, 0.63, 7.4, 8.4, 9.0], "bonds_at_the_saddle": "C–H 1.62 Å", "log10_prefactor": 13.9}, {"step": "cyclo[C(CHCH)CHCHCHCH]* → CHCHCHCHCCHCH*", "rev-vdW-DF2": [0.38, 1.03, 2.5, 4.4, 5.7], "r²SCAN+rVV10": [0.31, 1.04, 2.4, 4.3, 5.6], "optB88-vdW": [0.37, 1.08, 2.0, 4.0, 5.3], "RPBE": [0.39, 1.07, 2.1, 4.1, 5.4], "bonds_at_the_saddle": "C–C 2.01 Å", "log10_prefactor": 13.4}, {"step": "CHCHCCCHCHCCH* → CHCCHCHCC* + C2H2*", "rev-vdW-DF2": [-0.47, 1.02, 2.9, 4.8, 6.1], "r²SCAN+rVV10": [-0.67, 1.02, 2.9, 4.8, 6.1], "optB88-vdW": [-0.37, 1.11, 2.0, 4.0, 5.4], "RPBE": [-0.35, 1.03, 2.9, 4.7, 6.0], "bonds_at_the_saddle": "C–C 1.81 Å", "log10_prefactor": 13.7}, {"step": "CHCHCHCHCCHCH* → CHCHCCHCHCHC* + H*", "rev-vdW-DF2": [-0.17, 0.56, 9.3, 10.1, 10.7], "r²SCAN+rVV10": [-0.25, 0.55, 9.3, 10.1, 10.7], "optB88-vdW": [-0.06, 0.67, 8.1, 9.1, 9.8], "RPBE": [-0.08, 0.64, 8.4, 9.4, 10.0], "bonds_at_the_saddle": "C–H 1.49 Å", "log10_prefactor": 15.0}, {"step": "CHCHCCHCHCHC* → CCHCHCHC* + C2H2*", "rev-vdW-DF2": [-0.16, 1.15, 1.5, 3.5, 5.0], "r²SCAN+rVV10": [-0.28, 1.15, 1.5, 3.5, 5.0], "optB88-vdW": [-0.13, 1.17, 1.3, 3.4, 4.9], "RPBE": [-0.19, 1.14, 1.6, 3.7, 5.1], "bonds_at_the_saddle": "C–C 2.00 Å", "log10_prefactor": 13.7}, {"step": "CHCCHCHCC* → CCCHCHCC* + H*", "rev-vdW-DF2": [0.78, 6.2, 7.5, 8.4], "r²SCAN+rVV10": [0.01, 0.75, 6.6, 7.8, 8.6], "optB88-vdW": [0.17, 0.86, 5.4, 6.8, 7.8], "RPBE": [0.17, 0.84, 5.6, 7.0, 8.0], "bonds_at_the_saddle": "C–H 1.56 Å", "log10_prefactor": 14.4}, {"step": "CCCHCHCC* → CCHCHCC* + C*", "rev-vdW-DF2": [-0.12, 1.32, 0.1, 2.5, 4.2], "r²SCAN+rVV10": [1.41, -0.8, 1.7, 3.5], "optB88-vdW": [-0.09, 1.33, 0.0, 2.4, 4.1], "RPBE": [-0.21, 1.23, 1.1, 3.3, 4.9], "bonds_at_the_saddle": "C–C 1.92 Å", "log10_prefactor": 14.1}, {"step": "CCHCHCHC* → CHCHCHC* + C*", "rev-vdW-DF2": [-0.36, 1.26, 0.3, 2.6, 4.2], "r²SCAN+rVV10": [-0.42, 1.39, -1.1, 1.4, 3.2], "optB88-vdW": [-0.25, 1.26, 0.4, 2.6, 4.2], "RPBE": [-0.29, 1.15, 1.5, 3.5, 5.0], "bonds_at_the_saddle": "C–C 2.04 Å", "log10_prefactor": 13.7}, {"step": "CCHCHCC* → CCHCHC* + C*", "rev-vdW-DF2": [-1.08, 0.86, 3.5, 5.0, 6.1], "r²SCAN+rVV10": [-1.31, 0.79, 4.2, 5.6, 6.6], "optB88-vdW": [-0.9, 0.99, 2.1, 3.8, 5.1], "RPBE": [-0.89, 0.99, 2.1, 3.9, 5.1], "bonds_at_the_saddle": "C–C 1.81 Å", "log10_prefactor": 12.5}, {"step": "CHCHCHC* → CCHCHC* + H*", "rev-vdW-DF2": [-0.41, 0.32, 11.2, 11.6, 12.0], "r²SCAN+rVV10": [-0.52, 0.28, 11.6, 12.0, 12.2], "optB88-vdW": [-0.32, 0.41, 10.3, 10.8, 11.3], "RPBE": [-0.34, 0.38, 10.6, 11.1, 11.5], "bonds_at_the_saddle": "C–H 1.48 Å", "log10_prefactor": 14.4}, {"step": "CCHCHC* → CHCHC* + C*", "times": "2", "rev-vdW-DF2": [0.09, 1.32, -0.6, 1.8, 3.5], "r²SCAN+rVV10": [-0.02, 1.3, -0.4, 1.9, 3.6], "optB88-vdW": [1.35, -0.9, 1.6, 3.3], "RPBE": [0.13, 1.38, -1.2, 1.3, 3.0], "bonds_at_the_saddle": "C–C 1.78 Å", "log10_prefactor": 13.4}, {"step": "CHCHC* → C2H2* + C*", "times": "2", "rev-vdW-DF2": [-1.18, 0.28, 10.6, 11.0, 11.3], "r²SCAN+rVV10": [-1.29, 0.26, 10.9, 11.2, 11.5], "optB88-vdW": [-1.09, 0.41, 9.1, 9.8, 10.3], "RPBE": [-1.07, 0.4, 9.3, 10.0, 10.4], "bonds_at_the_saddle": "C–C 1.74 Å", "log10_prefactor": 13.5}, {"step": "C2H2* → CHC* + H*", "times": "4", "rev-vdW-DF2": [0.09, 0.79, 6.3, 7.5, 8.4], "r²SCAN+rVV10": [-0.01, 0.75, 6.7, 7.9, 8.7], "optB88-vdW": [0.17, 0.86, 5.4, 6.9, 7.9], "RPBE": [0.16, 0.84, 5.7, 7.1, 8.1], "bonds_at_the_saddle": "C–H 1.54 Å", "log10_prefactor": 14.5}, {"step": "CHC* → C2* + H*", "times": "4", "rev-vdW-DF2": [0.84, 1.5, -1.5, 1.1, 2.9], "r²SCAN+rVV10": [0.73, 1.49, -1.4, 1.2, 3.0], "optB88-vdW": [0.82, 1.49, -1.4, 1.1, 3.0], "RPBE": [0.9, 1.55, -2.1, 0.6, 2.5], "bonds_at_the_saddle": "C–H 1.63 Å", "log10_prefactor": 14.3}, {"step": "C2* → 2 C*", "times": "4", "rev-vdW-DF2": [-1.88, 0.79, 4.3, 5.7, 6.7], "r²SCAN+rVV10": [-2.01, 0.79, 4.3, 5.7, 6.7], "optB88-vdW": [-1.68, 0.91, 3.0, 4.6, 5.8], "RPBE": [-1.75, 0.85, 3.7, 5.2, 6.3], "bonds_at_the_saddle": "C–C 1.80 Å", "log10_prefactor": 12.7}, {"step": "2 H* → H2*, with no saddle by assumption", "times": "21/2", "note": "Many starts of H2* fell apart as they relaxed on the learned potential PET-MAD, so the simulation lets it split and rejoin with no saddle, beside any path that has one. DFT didn't test that.", "reaction_energy_eV": {"rev-vdW-DF2": 0.99, "r²SCAN+rVV10": 1.2, "optB88-vdW": 0.89, "RPBE": 0.8}}, {"step": "H2* → H2(g)", "times": "21/2", "rev-vdW-DF2": [0.05, 0.05, 11.3, 11.2, 11.2], "r²SCAN+rVV10": [0.08, 0.08, 11.0, 11.0, 11.0], "optB88-vdW": [0.07, 0.07, 11.1, 11.1, 11.1], "RPBE": [-0.05, 0.0, 12.4, 12.1, 11.9], "log10_prefactor": 11.7}, {"step": "Rh* → Rh(s)", "reaction_energy_eV": {"rev-vdW-DF2": -0.83, "r²SCAN+rVV10": -0.84, "optB88-vdW": -0.76, "RPBE": -0.67}}]}, {"dose": "NH3", "sum": "15 NH3(g) + 15 C* → 15 HCN(g) + 15 H2(g)", "steps": [{"step": "NH3(g) → NH3*", "times": "15", "rev-vdW-DF2": [-1.17, 0.0, 5.3, 5.2, 5.2], "r²SCAN+rVV10": [-1.29, 0.0, 5.3, 5.2, 5.2], "optB88-vdW": [-1.16, 0.0, 5.3, 5.2, 5.2], "RPBE": [-0.64, 0.0, 5.3, 5.2, 5.2]}, {"step": "NH3* → NH2* + H*", "times": "15", "rev-vdW-DF2": [-0.17, 0.98, 3.0, 4.5, 5.6], "r²SCAN+rVV10": [-0.27, 0.96, 3.2, 4.7, 5.8], "optB88-vdW": [-0.14, 1.03, 2.4, 4.1, 5.2], "RPBE": [0.01, 1.15, 1.2, 3.0, 4.3], "bonds_at_the_saddle": "N–H 1.43 Å", "log10_prefactor": 13.1}, {"step": "NH2* → NH* + H*", "times": "15", "rev-vdW-DF2": [-0.17, 1.12, 3.4, 5.1, 6.4], "r²SCAN+rVV10": [-0.25, 1.15, 3.1, 4.9, 6.1], "optB88-vdW": [-0.1, 1.18, 2.8, 4.6, 5.9], "RPBE": [-0.01, 1.22, 2.3, 4.2, 5.6], "bonds_at_the_saddle": "N–H 1.56 Å", "log10_prefactor": 15.0}, {"step": "NH* → H* + N*", "times": "15", "rev-vdW-DF2": [0.2, 1.38, 0.4, 2.7, 4.3], "r²SCAN+rVV10": [0.18, 1.46, -0.4, 2.0, 3.8], "optB88-vdW": [0.23, 1.43, -0.1, 2.3, 4.0], "RPBE": [0.2, 1.39, 0.3, 2.6, 4.3], "bonds_at_the_saddle": "N–H 1.49 Å", "log10_prefactor": 14.9}, {"step": "C* + N* → CN*", "times": "15", "rev-vdW-DF2": [0.56, 2.21, -10.8, -6.7, -3.8], "r²SCAN+rVV10": [0.61, 2.33, -12.1, -7.8, -4.7], "optB88-vdW": [0.42, 2.18, -10.5, -6.5, -3.6], "RPBE": [0.42, 2.14, -10.1, -6.1, -3.3], "bonds_at_the_saddle": "C–N 1.87 Å", "log10_prefactor": 12.7}, {"step": "CN* + H* → HCN*", "times": "15", "rev-vdW-DF2": [0.09, 0.72, 5.1, 6.4, 7.4], "r²SCAN+rVV10": [0.23, 0.79, 4.3, 5.8, 6.9], "optB88-vdW": [0.06, 0.73, 4.9, 6.3, 7.3], "RPBE": [0.06, 0.72, 5.1, 6.4, 7.4], "bonds_at_the_saddle": "C–H 1.50 Å", "log10_prefactor": 12.7}, {"step": "HCN* → HCN(g)", "times": "15", "rev-vdW-DF2": [2.2, 2.2, -6.0, -2.0, 0.8], "r²SCAN+rVV10": [2.47, 2.47, -8.9, -4.4, -1.2], "optB88-vdW": [2.07, 2.07, -4.7, -0.9, 1.7], "RPBE": [1.39, 1.39, 2.6, 5.1, 6.8], "log10_prefactor": 17.3}, {"step": "2 H* → H2*, with no saddle by assumption", "times": "15", "values": "as above"}, {"step": "H2* → H2(g)", "times": "15", "values": "as above"}]}]}, "competing_reactions": {"fastest_steps_of_each_reactant_and_ligand": {"Rh(EtCp)(cod)*": [{"step": "Rh(EtCp)(cod)* → Rh(cyclo[CH2CH2CHCHCH2CHCHCH])(EtCp)* + H*", "values": "as above"}, {"step": "Rh(EtCp)(cod)* → Rh(cyclo[C(CHCH3)CHCHCHCH])(cod)* + H*", "rev-vdW-DF2": [-2.05, 0.23, 11.4, 11.6, 11.8], "r²SCAN+rVV10": [-2.38, 0.18, 11.9, 12.1, 12.2], "optB88-vdW": [-1.89, 0.33, 10.4, 10.8, 11.1], "RPBE": [-0.5, 0.35, 10.1, 10.6, 11.0], "bonds_at_the_saddle": "C–H 1.39 Å", "log10_prefactor": 13.7}, {"step": "Rh(EtCp)(cod)* → Rh(cyclo[CCH2CH2CHCHCH2CH2CH])(EtCp)* + H*", "note": "Its top isn't a converged saddle, but is held where a learned potential's was. In DFT further bonds parted beyond its top.", "rev-vdW-DF2": [-2.15, 11.2, 11.4, 11.5], "r²SCAN+rVV10": [-2.52, 0.1, 11.3, 11.5, 11.6], "optB88-vdW": [-2.0, 0.12, 11.1, 11.3, 11.5], "RPBE": [-0.84, 0.06, 11.7, 11.8, 11.9], "log10_prefactor": 12.4}, {"step": "Rh(EtCp)(cod)* → Rh(EtCp)(cod)(g)", "rev-vdW-DF2": [1.96, 1.96, -3.4, 0.3, 2.8], "r²SCAN+rVV10": [2.43, 2.43, -8.3, -3.7, -0.6], "optB88-vdW": [1.99, 1.99, -3.6, 0.1, 2.7], "RPBE": [-0.12, 0.0, 13.0, 13.1, 13.1], "log10_prefactor": 17.6}], "NH3*": [{"step": "NH3* → NH3(g)", "rev-vdW-DF2": [1.17, 1.17, 3.5, 5.5, 6.8], "r²SCAN+rVV10": [1.29, 1.29, 2.2, 4.3, 5.8], "optB88-vdW": [1.16, 1.16, 3.6, 5.5, 6.8], "RPBE": [0.64, 0.64, 9.1, 10.1, 10.7], "log10_prefactor": 15.7}, {"step": "NH3* → NH2* + H*", "values": "as above"}, {"step": "NH3* + NH* → 2 NH2*", "rev-vdW-DF2": [0.0, 1.07, 1.6, 3.3, 4.6], "r²SCAN+rVV10": [-0.02, 1.14, 0.9, 2.7, 4.0], "optB88-vdW": [-0.04, 1.04, 1.9, 3.6, 4.7], "RPBE": [0.02, 1.03, 2.0, 3.7, 4.8], "bonds_at_the_saddle": "N–H 1.27 Å, N–H 1.32 Å", "log10_prefactor": 12.7}], "(EtCp)*": [{"step": "(EtCp)* → cyclo[C(CHCH3)CHCHCHCH]* + H*", "rev-vdW-DF2": [-0.44, 0.23, 11.0, 11.3, 11.4], "r²SCAN+rVV10": [-0.57, 0.17, 11.7, 11.8, 11.9], "optB88-vdW": [-0.4, 0.3, 10.3, 10.6, 10.9], "RPBE": [-0.15, 0.46, 8.5, 9.2, 9.7], "bonds_at_the_saddle": "C–H 1.39 Å", "log10_prefactor": 13.2}], "cod*": [{"step": "cod* → cyclo[CH2CH2CHCHCH2CHCHCH]* + H*", "rev-vdW-DF2": [-0.54, 0.13, 12.2, 12.3, 12.3], "r²SCAN+rVV10": [-0.64, 0.08, 12.7, 12.7, 12.7], "optB88-vdW": [-0.49, 0.21, 11.4, 11.6, 11.8], "RPBE": [-0.41, 0.23, 11.1, 11.4, 11.6], "bonds_at_the_saddle": "C–H 1.36 Å", "log10_prefactor": 13.4}, {"step": "cod* → cyclo[CCH2CH2CHCHCH2CH2CH]* + H*", "rev-vdW-DF2": [-0.37, 0.37, 10.5, 10.9, 11.1], "r²SCAN+rVV10": [-0.52, 0.25, 11.7, 11.9, 12.0], "optB88-vdW": [-0.24, 0.53, 8.7, 9.4, 9.9], "RPBE": [-0.18, 0.58, 8.2, 9.0, 9.5], "bonds_at_the_saddle": "C–H 1.48 Å", "log10_prefactor": 14.1}, {"step": "cod* → cod(g)", "rev-vdW-DF2": [2.36, 2.36, -7.3, -2.9, 0.2], "r²SCAN+rVV10": [2.82, 2.82, -12.2, -6.9, -3.2], "optB88-vdW": [2.28, 2.28, -6.4, -2.1, 0.9], "RPBE": [0.3, 0.3, 13.0, 13.1, 13.1], "log10_prefactor": 17.9}]}, "the_precursor_alone": {"about": "One dose and purge of the precursor on the clean face at 400 °C, in rev-vdW-DF2's simulation.", "gases_given_off_less_taken_up_per_nm2": {"H2(g)": 9.6, "Rh(EtCp)(cod)(g)": -1.2, "C2H2(g)": 0.0069}, "left_on_each_nm2": {"C*": 2.9, "CCCHCHCC*": 1.8, "CCHCHCC*": 0.76}, "one_of_its_routes": "Rh(EtCp)(cod)(g) → Rh(s) + CCCHCHCC* + CCHCHCC* + 17/2 H2(g) + 4 C*", "steps": [{"step": "Rh(EtCp)(cod)(g) → Rh(EtCp)(cod)*", "values": "as above"}, {"step": "Rh(EtCp)(cod)* → Rh(cyclo[CH2CH2CHCHCH2CHCHCH])(EtCp)* + H*", "values": "as above"}, {"step": "Rh(cyclo[CH2CH2CHCHCH2CHCHCH])(EtCp)* → Rh(EtCp)* + cyclo[CH2CH2CHCHCH2CHCHCH]*", "values": "as above"}, {"step": "cyclo[CH2CH2CHCHCH2CHCHCH]* → cyclo[CH2CHCHCH2CHCHCHCH]* + H*", "values": "as above"}, {"step": "cyclo[CH2CHCHCH2CHCHCHCH]* → cyclo[CH2CHCHCHCHCHCHCH]* + H*", "values": "as above"}, {"step": "cyclo[CH2CHCHCHCHCHCHCH]* → cyclo[CCHCH2CHCHCHCHCH]* + H*", "values": "as above"}, {"step": "Rh(EtCp)* → Rh(cyclo[C(CHCH3)CHCHCHCH])* + H*", "values": "as above"}, {"step": "cyclo[CCHCH2CHCHCHCHCH]* → cyclo[CCCH2CHCHCHCHCH]* + H*", "values": "as above"}, {"step": "Rh(cyclo[C(CHCH3)CHCHCHCH])* → Rh* + cyclo[C(CHCH3)CHCHCHCH]*", "values": "as above"}, {"step": "cyclo[CCCH2CHCHCHCHCH]* → cyclo[CCCH2CHCCHCHCH]* + H*", "values": "as above"}, {"step": "cyclo[CCCH2CHCCHCHCH]* → cyclo[CCCHCHCCHCHCH]* + H*", "values": "as above"}, {"step": "cyclo[CCCHCHCCHCHCH]* → CHCHCCCHCHCCH*", "values": "as above"}, {"step": "cyclo[C(CHCH3)CHCHCHCH]* → cyclo[C(CHCH2)CHCHCHCH]* + H*", "values": "as above"}, {"step": "cyclo[C(CHCH2)CHCHCHCH]* → cyclo[C(CHCH)CHCHCHCH]* + H*", "values": "as above"}, {"step": "cyclo[C(CHCH)CHCHCHCH]* → CHCHCHCHCCHCH*", "values": "as above"}, {"step": "CHCHCCCHCHCCH* → CHCCHCHCC* + C2H2*", "values": "as above"}, {"step": "CHCHCHCHCCHCH* → CHCHCCHCHCHC* + H*", "values": "as above"}, {"step": "CHCHCCHCHCHC* → CCHCHCHC* + C2H2*", "values": "as above"}, {"step": "CHCCHCHCC* → CCCHCHCC* + H*", "values": "as above"}, {"step": "CCHCHCHC* → CHCHCHC* + C*", "values": "as above"}, {"step": "CHCHCHC* → CCHCHC* + H*", "values": "as above"}, {"step": "C2H2* → CHC* + H*", "times": "2", "values": "as above"}, {"step": "CHC* → C2* + H*", "times": "2", "values": "as above"}, {"step": "C2* → 2 C*", "times": "2", "values": "as above"}, {"step": "CCHCHC* + C* → CCHCHCC*", "rev-vdW-DF2": [1.08, 1.94, -7.7, -4.1, -1.5], "r²SCAN+rVV10": [1.31, 2.1, -9.3, -5.5, -2.7], "optB88-vdW": [0.9, 1.89, -7.1, -3.6, -1.1], "RPBE": [0.89, 1.88, -7.0, -3.5, -1.1], "bonds_at_the_saddle": "C–C 1.81 Å", "log10_prefactor": 13.0}, {"step": "2 H* → H2*, with no saddle by assumption", "times": "17/2", "values": "as above"}, {"step": "H2* → H2(g)", "times": "17/2", "values": "as above"}, {"step": "Rh* → Rh(s)", "values": "as above"}]}, "by_thermodynamics": {"about": "Each reactant's most favourable overall reaction by itself or with the film, whatever its rate, among the calculated solids and this network's gases, by rev-vdW-DF2's free energy at 300 °C.", "Rh(EtCp)(cod)": {"reaction": "Rh(EtCp)(cod)(g) → Rh(s) + 39/4 C(s) + 21/4 CH4(g)", "electronic energy, and free energy at 200, 300 and 400 °C with each gas at 1 bar, in eV": {"rev-vdW-DF2": [-5.4, -8.44, -9.0, -9.54], "r²SCAN+rVV10": [-5.55, -8.59, -9.15, -9.69], "optB88-vdW": [-5.59, -8.63, -9.19, -9.73], "RPBE": [-4.87, -7.9, -8.46, -9.0]}, "agreement": "The functionals agree on the sign at 300 °C, where they differ by up to 0.73 eV, or 8% of its mean size."}, "NH3": {"reaction": "NH3(g) → 3/2 H2(g) + 1/2 N2(g)", "electronic energy, and free energy at 200, 300 and 400 °C with each gas at 1 bar, in eV": {"rev-vdW-DF2": [0.84, -0.01, -0.12, -0.24], "r²SCAN+rVV10": [0.99, 0.14, 0.03, -0.09], "optB88-vdW": [0.77, -0.08, -0.19, -0.31], "RPBE": [0.8, -0.05, -0.16, -0.28]}, "agreement": "The functionals disagree on the sign at 300 °C, where they differ by up to 0.22 eV, or 176% of its mean size."}}, "decomposition_in_the_gas": {"method": "Single points in Gaussian bases in our DFT code, on PBE0-D3(BJ) structures, for the single steps that a search with the learned potential OrbMol-v2 found likeliest. Saddles have transition-state theory's rates, and bonds that break without one a ceiling, from rejoining at every collision. The rates are for 10 Pa of the vapour in 100 Pa of N2, and are forward ones alone, so less is lost where the products rejoin. Surfaces, chains and routes of several steps aren't counted, and can be far faster. Against 5 measured rates of silanes' and aluminium alkyls' eliminations at high pressure, the rates were off by a mean factor of 18.1 in ωB97M-V, 19.8 in PBE0-D3(BJ) and 86.0 in r²SCAN-D4. As free-energy barriers, in ωB97M-V, 8 differences between them of over 0.2 eV (0.68 on average) were 29% off, and 100% had the right sign. So ωB97M-V missed our pass mark (tenfold, with differences under 50% off and 85% right in sign). No transition metal's rate was checked, nor the slowing at low pressure. These rates aren't in the simulation.", "Rh(EtCp)(cod)": {"fastest_at_400_°C": "Rh(EtCp)(cod) → Rh(EtCp) + cod", "doubts": ["A cyclic diene can pass its hydrogens to the metal and on to another ligand, or lose them as H2, in several steps, which the total lacks.", "Some of these results are doubtful; see the notes after them."], "log10 of a ceiling on the calculated channels' forward rate per second at 200, 300 and 400 °C": {"ωB97M-V": [-15.5, -9.0, -4.5], "PBE0-D3(BJ)": [-16.2, -10.0, -5.5], "r²SCAN-D4": [-12.9, -7.2, -3.3], "ωB97M(2)": [-18.1, -11.7, -7.0]}, "notes_on_the_results": {"doubts": ["The fastest channel, Rh(EtCp)(cod) → Rh(EtCp) + cod, needs a change of spin, so its real rate may be lower by many powers of ten.", "ωB97M-V's energy of Rh(EtCp)(cod) → Rh(EtCp) + cod is 54 kJ/mol below CCSD(T)'s 402 (both electronic), so the main value is unsure."]}}, "NH3": {"fastest_at_400_°C": "NH3 → NH2 + H", "log10 of a ceiling on the calculated channels' forward rate per second at 200, 300 and 400 °C": {"ωB97M-V": [-38.2, -29.6, -23.6], "PBE0-D3(BJ)": [-36.8, -28.6, -22.7], "r²SCAN-D4": [-36.3, -28.1, -22.3], "ωB97M(2)": [-38.4, -29.8, -23.8], "CCSD(T)": [-37.9, -29.4, -23.5]}}}}, "simulated_growth": {"about": "Simulated every 25 °C. Growth is the metal's atoms a nm² in the last cycle, and counts from 0.15. It's unlimited, as in chemical vapour deposition, if it's over 30 or if a dose of the precursor by itself still deposits over a quarter as much after 200 to 1,900 s of it, on the shared steps, which lack any traps or routes that this cycle's add. That deposit may then still be changing, by tenfold or more. What one reactant deposits otherwise is named at about that share, and etching is a net loss of the metal. Such rates assume an endless supply of gas. Self-limited growth needn't be saturated, since the cycle may clear the residues that stop a reactant by itself. A window is where growth is self-limited, the metal's share of the deposit is within 9 at.% of the film's, the precursor doesn't go on depositing with its residues, and no foreign solid is named. One is named only if it's favoured at the end of every dose (in unlimited growth, of the precursor's), among the elements and the incomplete set of compounds, nearly all binary, that were calculated. The face also has to hold over one atom a nm² of each of its foreign elements, even if only in whole ligands, so a solid may be favoured within a window too. Of several, the one that gains most for each of its atoms is named, though another may be more stable. Where the cycles swing, and no solid passes that test in all of them, one that passes it in over half of them is named. All four functionals put every checked deposition from a halide, a carbonyl or RuO4 too far uphill, by about half of its enthalpy's mean size, so a lack of growth, or etching, may be false even where they agree.", "doubt": "The precursor's carbon has no sink in the model's main runs, so any that stays shuts the face, and limits the growth by assumption. A lack of deposition by the precursor alone, or a window's upper end, is therefore no sign that it's stable. In the other limit, if its carbon can also become graphite with no barrier, which may be too easy, the precursor alone first goes on depositing at 275 °C in rev-vdW-DF2. Only bare C atoms and chains become graphite, so any other fragments can jam the face, and delay that by over 100 K. At 500 °C in optB88-vdW the cycles don't settle, but swing, and their mean is given. Such swings need the model's uniform layer, and may not be real. Near or below the simulated amounts of N*, DFT's layers rebuild the face or react, so their saturation is unsure, and a real face may go on reacting.", "rev-vdW-DF2": {"outcomes": {"50 to 400 °C": "no growth of Rh, with solid C favoured", "425 to 450 °C": "no growth of Rh", "475 to 650 °C": "self-limited growth"}, "°C": [100, 150, 200, 250, 300, 350, 400], "Rh in a cycle": [0, 0, 0, 0, 0, 0, 0.018], "Rh from the precursor alone, with no sink for its carbon": [0, 0, 0, 0, 0, 0, 0], "Rh from the precursor alone, if its residues can form solids, and its carbon graphite, with no barrier": [0, 0, 0.0061, 0.029, 1.7, 2.6, 14], "where_the_layer_swings_from_cycle_to_cycle_so_that_the_last_ones'_mean_is_given": "425 to 450 °C", "C left in broken ligands by its first dose": [23, 23, 23, 23, 22, 19, 17], "at_400_°C_where_the_cycles_give_no_growth": {"left_on_each_nm2": {"C*": 6.9, "N*": 3.6}, "most_limiting_step": "C* + N* → CN*, in the dose and purge of NH3. Its barrier on the bare face is 2.21 eV. Made ten times faster both ways, it raises the growth a few cycles later from 0.018 to 0.12, the most of 47 tried that pile up no residue. Over the last 20 of 200 more cycles the mean growth is 0.11 with that haste, and 0.018 without."}}, "r²SCAN+rVV10": {"outcomes": {"50 °C": "no growth of Rh", "75 to 450 °C": "no growth of Rh, with solid C favoured", "475 to 650 °C": "self-limited growth"}, "°C": [100, 150, 200, 250, 300, 350, 400], "Rh in a cycle": [0, 0, 0, 0, 0, 0, 0], "Rh from the precursor alone, with no sink for its carbon": [0, 0, 0, 0, 0, 0, 0], "Rh from the precursor alone, if its residues can form solids, and its carbon graphite, with no barrier": [0, 0, 0, 0, 0, 1.8, 2.7], "C left in broken ligands by its first dose": [23, 23, 23, 23, 22, 20, 18], "at_400_°C_where_the_cycles_give_no_growth": {"left_on_each_nm2": {"C*": 7.4, "N*": 6.1, "CCCHCHCC*": 0.79, "CCHCHC*": 0.078}, "most_limiting_step": "C* + N* → CN*, in the dose and purge of NH3. Its barrier on the bare face is 2.33 eV. Made ten times faster both ways, it raises the growth a few cycles later from 0.01 to 0.13, the most of 47 tried that pile up no residue. Over the last 20 of 200 more cycles the mean growth is 0.13 with that haste, and 0.014 without."}}, "optB88-vdW": {"outcomes": {"50 °C": "no growth of Rh", "75 to 450 °C": "no growth of Rh, with solid C favoured", "475 °C": "self-limited growth, with solid C favoured", "500 to 650 °C": "self-limited growth"}, "°C": [100, 150, 200, 250, 300, 350, 400], "Rh in a cycle": [0, 0, 0, 0, 0, 0, 0], "Rh from the precursor alone, with no sink for its carbon": [0, 0, 0, 0, 0, 0, 0], "Rh from the precursor alone, if its residues can form solids, and its carbon graphite, with no barrier": [0, 0, 0, 0.016, 1.9, 2.7, 11], "where_the_layer_swings_from_cycle_to_cycle_so_that_the_last_ones'_mean_is_given": "450 to 500 °C", "C left in broken ligands by its first dose": [23, 23, 23, 23, 23, 21, 19], "at_400_°C_where_the_cycles_give_no_growth": {"left_on_each_nm2": {"C*": 3.2, "N*": 2.0, "CCCHCHCC*": 1.9, "CCHCHCC*": 0.36}, "most_limiting_step": "C* + N* → CN*, in the dose and purge of NH3. Its barrier on the bare face is 2.18 eV. Made ten times faster both ways, it raises the growth a few cycles later from 0.0042 to 0.013, the most of 41 tried that pile up no residue. Over the last 20 of 200 more cycles the mean growth is 0.11 with that haste, and 0.0042 without."}}, "RPBE": {"outcomes": {"50 to 650 °C": "no growth of Rh"}, "°C": [100, 150, 200, 250, 300, 350, 400], "Rh in a cycle": [0, 0, 0, 0, 0, 0, 0], "Rh from the precursor alone, with no sink for its carbon": [0, 0, 0, 0, 0, 0, 0], "Rh from the precursor alone, if its residues can form solids, and its carbon graphite, with no barrier": [0, 0, 0, 0, 0, 0, 0], "C left in broken ligands by its first dose": [0.031, 0.051, 0.087, 0.13, 0.18, 0.26, 0.43], "at_400_°C_where_the_cycles_give_no_growth": {"left_on_each_nm2": {"C*": 3.5, "N*": 0.85}, "most_limiting_step": "C* + N* → CN*, in the dose and purge of NH3. Its barrier on the bare face is 2.14 eV. Made ten times faster both ways, it raises the growth a few cycles later from 0.00031 to 0.0018, the most of 48 tried that pile up no residue. Over the last 20 of 200 more cycles the mean growth is 0.0019 with that haste, and 0.00031 without."}}, "rev-vdW-DF2, if every adsorbate crowds every other": {"50 to 650 °C": "no growth of Rh, with solid C favoured"}}, "one_simulated_cycle": {"about": "Cycle 100 of rev-vdW-DF2's simulation at 475 °C, on each nm². Only the largest amounts are given.", "doses": [{"dose": "Rh(EtCp)(cod)", "gases_given_off_less_taken_up": {"H2(g)": 2.5, "Rh(EtCp)(cod)(g)": -0.24, "N2(g)": 0.17, "HCN(g)": 0.011}, "left_after_its_purge": {"C*": 9.0, "N*": 0.28}}, {"dose": "NH3", "gases_given_off_less_taken_up": {"H2(g)": 4500, "NH3(g)": -3000, "N2(g)": 1500, "HCN(g)": 3.6}, "left_after_its_purge": {"C*": 5.5, "N*": 0.64}}]}, "simulated_window_up_to_400_°C": {"rev-vdW-DF2": "none", "r²SCAN+rVV10": "none", "optB88-vdW": "none", "RPBE": "none", "agreement": "No functional has one.", "rev-vdW-DF2, if every adsorbate crowds every other": "none", "solids_within_a_cycle": "At 475 °C rev-vdW-DF2 favours solid C after Rh(EtCp)(cod), by 0.66 eV an atom. The model keeps such atoms on top, for another dose to remove, so a real film may be less pure, or that solid."}}